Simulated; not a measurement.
{"formula": "TiSn2O4", "space_group": "P4_2/mbc", "property": "core-level shift in X-ray photoemission", "of": {"line": "O 1s", "reference": "IrO₂, in space group 136"}, "method": {"name": "r²SCAN without spin–orbit coupling, with a core electron taken out of one atom in a supercell of 56 atoms, and the valence electrons relaxed (ΔSCF). Our own script subtracts the reference crystal's result", "program": "VASP 6.6.1, with our DFT code and pydefect 0.10.1 for a charged supercell's images", "known_error": "In our tests on 16 lines of oxides with a gap, 11 shifts were 0.4 to 1.5 eV above the measured ones, by 1.1 on average, and the others, which were Ti's and those of the narrow-gap Bi₂O₂Se, were up to 0.8 below them."}, "notes": ["The hole leaves the supercell charged. The screening part includes a correction of +0.34 eV for its periodic images, with the electrons' permittivity of 6.4 to 6.7 that our DFT code gives in r²SCAN.", "Counted from the valence band's top, as the known error's measurements of such crystals are too, a shift tells as much of that top as of the atom's charge. Counted from the Fermi level, as most spectra are, the line would lie higher by up to that top's real distance from the conduction band. The top is r²SCAN's, whose error differs between kinds of state, so a small shift between two crystals with unlike tops may be the functional's.", "The sites of O are numbered as the structure lists them, and a value without a site is the mean over its atoms.", "A positive shift is a higher binding energy than the reference's. The initial-state part is from the level's depth in the ground state, and the screening part is positive where the hole is screened less well than in the reference. Satellites, vibrations and surfaces are left out.", "The level's depth is from the crystal's own cell, and the screening part from two runs of the supercell with the same settings, with the hole and without. There the hole's atom is a species of its own, and the others may have softer PAW files.", "The reference was calculated at its measured structure.", "The remaining notes are on the crystal's structure and ground state.", "The gap in r²SCAN is typically 20 to 30% too narrow, by our tests."], "structure": {"cell": {"a": 8.535, "c": 5.922}, "sites": [["Ti", "4d", 0, 0.5, 0.25], ["Sn", "8h", 0.148, 0.1633, 0], ["O", "8g", 0.3366, 0.8366, 0.25], ["O", "8h", 0.0979, 0.6191, 0]], "relaxed_in": "r²SCAN", "starting_structure": "a calculated one from the Materials Project"}, "values": {"binding_energy_from_the_valence_band_top_eV": 529.38, "binding_energy_shift_eV": -0.62, "initial_state_part_eV": -1.56, "screening_part_eV": 0.94, "binding_energy_from_the_valence_band_top_by_site_eV": {"O1": 529.31, "O2": 529.45}, "binding_energy_shift_by_site_eV": {"O1": -0.69, "O2": -0.55}, "initial_state_part_by_site_eV": {"O1": -1.67, "O2": -1.45}, "screening_part_by_site_eV": {"O1": 0.98, "O2": 0.9}, "counted_from": "the valence band's top", "reference_counted_from": "the Fermi level"}, "ground_state": {"method": "r²SCAN", "program": "our DFT code", "energy_above_hull_meV_per_atom": 23, "magnetic_order": "none"}, "run_times": {"this_property": ["Our DFT code, r²SCAN DFPT permittivity and Born charges with their ground state (28 atoms, 54 k-points, 54-point k-mesh for the density and further k-points of its own for the field's response): 76 s on 16 vCPUs (AMD EPYC).", "pydefect, image-charge correction: 2 s on 4 vCPUs (AMD EPYC).", "Its runs, timed or not, include those on its reference."]}}